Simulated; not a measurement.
{"formula": "ScRh2Ga", "space_group": "P4/mmm", "property": "Bader charges", "method": {"name": "r²SCAN, with Bader's analysis of the density", "program": "our DFT code", "known_error": "In our tests on over 100 crystals, our DFT code's and VASP's mean charges of an element differed by 0.01 e in the median, and by about 0.3 e at most, in perchlorates, where our DFT code's match a calculation with all the electrons."}, "notes": ["A Bader charge is not an oxidation state: in a salt it's usually smaller, and in an alloy it also counts how the atoms share the space.", "Our own script averages the atoms' charges, and gives any maximum of the density on a bond between two like atoms of a non-metal or metalloid to those atoms.", "Electrons between the atoms, as in an electride, count as an atom's unless the density has a maximum there."], "structure": {"cell": {"a": 4.234, "c": 3.298}, "sites": [["Sc", "1a", 0, 0, 0], ["Rh", "2e", 0, 0.5, 0.5], ["Ga", "1c", 0.5, 0.5, 0]], "relaxed_in": "r²SCAN", "starting_structure": "a calculated one from the Open Quantum Materials Database"}, "values": {"mean_charges_e": {"Sc": 1.58, "Rh": -0.94, "Ga": 0.3}, "mean_basin_volumes_Å3": {"Sc": 9.3, "Rh": 18.4, "Ga": 13.0}}, "ground_state": {"method": "r²SCAN", "program": "our DFT code", "energy_above_hull_meV_per_atom": 24, "magnetic_order": "none"}, "notes_on_the_results": {"notes": ["The remaining notes are on the crystal's structure and ground state.", "The crystal lies 24 meV per atom above another structure of this formula, one from the Materials Project in space group Fm-3m."]}, "run_times": {"this_property": ["Our DFT code, r²SCAN single point with Bader charges (4 atoms, 3,388 k-points): 14 s on 4 vCPUs (AMD EPYC)."]}}